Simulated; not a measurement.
{"formula": "Y2InSbO7", "space_group": "Imma", "property": "large polarons", "method": {"name": "r²SCAN, by Fröhlich's model and Feynman's solution of it, from the band masses, the Born charges and the vibrations at Γ", "program": "dft", "known_error": "In our tests on six simple semiconductors and halides, the electrons' coupling lay within 20% of the value that follows from measurements in five (listed by Devreese, arXiv:cond-mat/0004497) and was half of it in CuCl (whose measured phonon we took from memory), and holes, edges of d or f bands and compounds of Pb, Bi or Po weren't tested."}, "notes": ["Spin–orbit coupling is left out. Where an edge is made of the levels of In or Sb, other than s levels, it can change that carrier's mass severalfold, and the other values change with the mass.", "Masses are in electron masses, at the polar phonons' energy from each band edge, and α is the Fröhlich coupling. The model leaves out short-range forces, which can trap a carrier whatever its α.", "The remaining notes are on the crystal's structure and ground state.", "The gap in r²SCAN is typically 20 to 30% too narrow, by our tests."], "structure": {"cell": {"a": 7.28, "b": 7.468, "c": 10.408}, "sites": [["Y", "4a", 0, 0, 0], ["Y", "4c", 0.25, 0.25, 0.25], ["In", "4d", 0.25, 0.25, 0.75], ["Sb", "4b", 0, 0, 0.5], ["O", "4e", 0, 0.25, 0.1298], ["O", "4e", 0, 0.25, 0.4342], ["O", "4e", 0, 0.25, 0.8564], ["O", "16j", 0.2011, 0.0229, 0.6252]], "relaxed_in": "r²SCAN", "starting_structure": "a guess, made by putting other elements into another crystal's structure, and relaxing or resizing it with learned potentials"}, "values": {"electron_frohlich_coupling": 1.91, "electron_polaron_binding_meV": 117, "electron_polaron_mass_m_e": 0.55, "hole_frohlich_coupling": 3.63, "hole_polaron_binding_meV": 229, "hole_polaron_mass_m_e": 3.6, "mean_longitudinal_polar_phonon_meV": 60}, "ground_state": {"method": "r²SCAN", "program": "dft", "energy_above_hull_meV_per_atom": 0, "magnetic_order": "none"}, "notes_on_the_results": {"notes": ["ε∞ is 4.02 and ε₀ is 19.4, and 1/ε∞ − 1/ε₀, as a mean over directions, is 0.197. The longitudinal polar modes that screen most lie between 28 and 89 meV. One mean stands for them only roughly.", "Electrons, at Γ: the conductivity mass is 0.38, and α uses ⟨√m⟩² = 0.38. Summed over the polar modes, α is 1.91, and with a mean phonon of 60 meV the length √(ħ/2mω) is 12.9 Å. The polaron is bound by 117 meV, and its mass is 0.55.", "Holes, at Γ: the conductivity mass is 1.2, and α uses ⟨√m⟩² = 1.4. Summed over the polar modes, α is 3.63, and with a mean phonon of 60 meV the length √(ħ/2mω) is 6.7 Å. The polaron is bound by 229 meV, and its mass is 3.6. With the band's anisotropy, the coupling is taken to add to the polaron's mass as α = 4.42 would in a round band. By direction and band, the masses run from about 0.65 to 4.1 or more, so one mass stands for them only roughly."]}, "run_times": {"this_property": ["r²SCAN DFPT Γ-point phonons, permittivity and Born charges with their ground state (22 atoms, 45 k-points, further k-points of its own for the field's response): 49 s on 16 vCPUs (AMD EPYC).", "r²SCAN single point with band energies (22 atoms, 45 k-points, bands at 56 k-points): 9 s on 16 vCPUs (AMD EPYC).", "Together these used 15 vCPU-minutes."]}}